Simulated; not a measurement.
{"property": "binding energies and charge levels of a defect pair", "host": "Hf₀.₅Zr₀.₅O₂ in hafnia's polar orthorhombic form, with Hf and Zr in alternate (001) planes", "formula": "HfZrO4", "space_group": "Pc", "defect": "La on a site of Hf next to W on a site of Hf", "symbol": "La_Hf–W_Hf", "method": "The defects' values and the gaps are calculated by DFT, and not measured. The main ones are the hybrid HSE06's, with PBE0's and r²SCAN's beside them where those were obtained. The program is the DFT code, a plane-wave PAW code, at 420 eV, with one mean-value k-point in each supercell. In every functional the cell is held at r²SCAN's lattice, and the host's sites and the distances between them are r²SCAN's. At each charge r²SCAN relaxed many starts in the small cell (sites, bonds made or broken, spins and random moves), and the best of those in the main cell. HSE06 then relaxed the best few at the charges that might be stable, with further starts where a carrier might settle on one atom. PBE0, whose gap is wider, relaxed HSE06's lowest states again. Charged cells have Kumagai and Oba's correction (Phys. Rev. B 89, 195205), by our own code, with the static permittivity. Band edges are the perfect crystal's in the same functional, a hybrid's from a coarse mesh plus r²SCAN's change to a fine one, and they aren't shifted to the measured gap. As a check of the size, r²SCAN's lowest structures were relaxed again in the large cell. There is no spin–orbit coupling, dispersion term or vibrational energy. Each run's spin is collinear and fixed. Open shells with no net spin were tried only on dangling bonds in a covalent crystal, or where some moments had turned over by themselves. Holes on separate anions were mostly tried only with parallel spins, so their net spin is undecided.", "known_error": "Against 60 measured levels of pairs, most of them in Si and none a deep one in an oxide, this method's HSE06 missed by 0.09 eV on average and by at most 0.42, so close levels or spins may be in the wrong order, and 14 of the 60 came out metastable or at or beyond a band's edge. Against 18 measured binding energies HSE06 missed by 0.21 eV on average and by at most 0.74, nearly always binding too strongly. Other functionals' values weren't checked against measurements. Levels in wide-gap oxides and nitrides are probably less sure, since they move with the share of exact exchange. The large cell moved about 95% of r²SCAN's levels and bindings by 0.09 eV or less, though it tends to move a layered host's further. Searching 61 defects again, with three times the random moves, found a lower state in HSE06 for 5 of them, by 0.2 to 0.5 eV, and at 7 of 183 stable charges.", "definitions": "The two parts are nearest neighbours of their kinds of site, and an interstitial lies beside its partner or on an atom beside it. A binding energy is the separate parts' energy less the pair's, so it's positive where they attract. At a fixed charge the parts share it in the cheapest way that their counted states allow, which may leave a hole (h⁺) or an electron (e⁻) to the crystal. At a given Fermi level each has its own stable charge, and electrons come and go at that level. A neutral defect is the lowest of its neutral state and its charged ones with their carriers given to the crystal, at the band's edge or self-trapped. Each charge has the lowest sites, shape and spin that were found for it, so a level may join states on unlike sites. Levels are thermodynamic. Stable charges, structures and unlabelled values are HSE06's. A level at or just beyond an edge is of a localised state, and may lie inside the real gap, above all where HSE06's is too narrow. Another functional's values are for the same charges, from its own valence band, and may lie outside its own gap. They're left out where no such state was obtained in it, or its lowest isn't counted. A state isn't counted if a carrier has over 30% of its weight spread on the far half of the atoms, so shallow, hydrogen-like levels are missing, and such a donor or acceptor shows as charged across the gap. Nor is one in which the host breaks down at an extreme charge, by joining its anions with more holes than the parts bring or by further atoms leaving their sites, though most that have a milder charge's shape do count, as do most pairs with v_O at +2. Such states weren't searched in full. A state's energy is its cell's less the perfect cell's, with its electrons exchanged at the valence band's top and no reservoir for its atoms. Its nearest atoms are in Å from its middle. An atom's moment is the spin in its share of the cell, which can be a neighbour's dangling bond's. A small v is a vacancy.", "notes_with_values_in_HSE06_unless_they_name_another_method": ["At charges of +5 and above the search is much less sure in this polar host. In HSE06, like defects in polar HfO₂ and Hf₀.₅Zr₀.₅O₂ differed there by up to 2 eV.", "Some of these results are doubtful; see the notes after them."], "band_gap_eV": {"HSE06": 5.58, "PBE0": 6.35, "r2SCAN": 4.47}, "binding_energies": {"at_fixed_charge": [{"reaction": "La_Hf(0) + W_Hf(+2) → La_Hf–W_Hf(+2)", "binding_eV": {"HSE06": 0.25, "PBE0": 0.26, "r2SCAN": 0.22, "r2SCAN_in_the_large_cell": 0.23}}, {"reaction": "La_Hf(-1) + W_Hf(+2) → La_Hf–W_Hf(+1)", "binding_eV": {"HSE06": 0.51, "PBE0": 0.51, "r2SCAN": 0.48, "r2SCAN_in_the_large_cell": 0.51}}, {"reaction": "La_Hf(-1) + W_Hf(+1) → La_Hf–W_Hf(0)", "binding_eV": {"HSE06": 0.32, "PBE0": 0.32, "r2SCAN": 0.32, "r2SCAN_in_the_large_cell": 0.33}}, {"reaction": "La_Hf(-1) + W_Hf(0) → La_Hf–W_Hf(-1)", "binding_eV": {"HSE06": 0.06, "PBE0": 0.06, "r2SCAN": 0.06, "r2SCAN_in_the_large_cell": 0.05}}, {"reaction": "La_Hf(-1) + W_Hf(-1) → La_Hf–W_Hf(-2)", "binding_eV": {"HSE06": 0.0, "PBE0": 0.0, "r2SCAN": 0.02, "r2SCAN_in_the_large_cell": 0.01}}, {"reaction": "La_Hf(-1) + W_Hf(-3) → La_Hf–W_Hf(-4)", "binding_eV": {"HSE06": -0.01, "PBE0": 0.0, "r2SCAN": 0.05, "r2SCAN_in_the_large_cell": 0.03}}, {"reaction": "La_Hf(-1) + W_Hf(-4) → La_Hf–W_Hf(-5)", "binding_eV": {"HSE06": 0.06, "PBE0": 0.05, "r2SCAN": 0.14, "r2SCAN_in_the_large_cell": 0.14}}], "by_fermi_level_in_HSE06": [{"fermi_level": "the host's own trapped hole's", "reaction": "La_Hf(+2) + W_Hf(+2) + 2 e⁻ → La_Hf–W_Hf(+2)", "binding_eV": {"HSE06": -0.05}}, {"fermi_level": "mid-gap", "reaction": "La_Hf(-1) + W_Hf(+2) → La_Hf–W_Hf(+1)", "binding_eV": {"HSE06": 0.51}}, {"fermi_level": "the conduction band's bottom", "reaction": "La_Hf(-1) + W_Hf(-6) → La_Hf–W_Hf(-5) + 2 e⁻", "doubt": "Undecided, since in HSE06 it would move by -0.4 eV with the rearranged states that aren't counted.", "binding_eV": {"HSE06": -0.02}}], "between_neutral_defects_in_HSE06": {"binding_eV": {"HSE06": 3.03}, "with_their_carriers_in_the_crystal": []}}, "stable_charges_in_HSE06": [2, 1, 0, -1, -2, -4, -5], "charge_transition_levels": [{"transition": "(+2/+1)", "above_valence_band_eV": {"HSE06": 0.48, "PBE0": 0.86, "r2SCAN": -0.11, "r2SCAN_in_the_large_cell": -0.11}, "below_conduction_band_in_HSE06_eV": 5.11}, {"transition": "(+1/0)", "above_valence_band_eV": {"HSE06": 3.24, "PBE0": 3.62, "r2SCAN": 2.63, "r2SCAN_in_the_large_cell": 2.65}, "below_conduction_band_in_HSE06_eV": 2.34}, {"transition": "(0/-1)", "above_valence_band_eV": {"HSE06": 3.7, "PBE0": 4.08, "r2SCAN": 3.02, "r2SCAN_in_the_large_cell": 3.05}, "below_conduction_band_in_HSE06_eV": 1.89}, {"transition": "(-1/-2)", "above_valence_band_eV": {"HSE06": 4.78, "PBE0": 5.19, "r2SCAN": 4.05, "r2SCAN_in_the_large_cell": 4.07}, "below_conduction_band_in_HSE06_eV": 0.8}, {"transition": "(-2/-4)", "above_valence_band_eV": {"HSE06": 5.02, "PBE0": 5.42, "r2SCAN": 4.12, "r2SCAN_in_the_large_cell": 4.12}, "below_conduction_band_in_HSE06_eV": 0.56}, {"transition": "(-4/-5)", "above_valence_band_eV": {"HSE06": 5.3, "PBE0": 5.7, "r2SCAN": 4.47, "r2SCAN_in_the_large_cell": 4.48}, "below_conduction_band_in_HSE06_eV": 0.28}], "levels_of_metastable_charges_between": [{"transition": "(-2/-3)", "above_valence_band_eV": {"HSE06": 5.04, "PBE0": 5.42, "r2SCAN": 4.07, "r2SCAN_in_the_large_cell": 4.08}, "below_conduction_band_in_HSE06_eV": 0.54}, {"transition": "(-3/-4)", "above_valence_band_eV": {"HSE06": 5.0, "PBE0": 5.41, "r2SCAN": 4.17, "r2SCAN_in_the_large_cell": 4.15}, "below_conduction_band_in_HSE06_eV": 0.58}], "parts_alone": {"La_Hf": {"stable_charges_in_HSE06": [2, 1, 0, -1], "charge_transition_levels": [{"transition": "(+2/+1)", "above_valence_band_eV": {"HSE06": 0.4, "PBE0": 0.77, "r2SCAN": -0.23, "r2SCAN_in_the_large_cell": -0.2}, "below_conduction_band_in_HSE06_eV": 5.19}, {"transition": "(+1/0)", "above_valence_band_eV": {"HSE06": 0.6, "PBE0": 0.98, "r2SCAN": 0.01, "r2SCAN_in_the_large_cell": 0.01}, "below_conduction_band_in_HSE06_eV": 4.99}, {"transition": "(0/-1)", "above_valence_band_eV": {"HSE06": 0.73, "PBE0": 1.11, "r2SCAN": 0.15, "r2SCAN_in_the_large_cell": 0.17}, "below_conduction_band_in_HSE06_eV": 4.85}]}, "W_Hf": {"stable_charges_in_HSE06": [2, 1, 0, -1, -3, -4, -6], "charge_transition_levels": [{"transition": "(+2/+1)", "above_valence_band_eV": {"HSE06": 3.06, "PBE0": 3.44, "r2SCAN": 2.46, "r2SCAN_in_the_large_cell": 2.46}, "below_conduction_band_in_HSE06_eV": 2.53}, {"transition": "(+1/0)", "above_valence_band_eV": {"HSE06": 3.43, "PBE0": 3.82, "r2SCAN": 2.77, "r2SCAN_in_the_large_cell": 2.77}, "below_conduction_band_in_HSE06_eV": 2.15}, {"transition": "(0/-1)", "above_valence_band_eV": {"HSE06": 4.73, "PBE0": 5.13, "r2SCAN": 4.02, "r2SCAN_in_the_large_cell": 4.02}, "below_conduction_band_in_HSE06_eV": 0.86}, {"transition": "(-1/-3)", "above_valence_band_eV": {"HSE06": 5.02, "PBE0": 5.42, "r2SCAN": 4.14, "r2SCAN_in_the_large_cell": 4.13}, "below_conduction_band_in_HSE06_eV": 0.57}, {"transition": "(-3/-4)", "above_valence_band_eV": {"HSE06": 5.36, "PBE0": 5.76, "r2SCAN": 4.55, "r2SCAN_in_the_large_cell": 4.59}, "below_conduction_band_in_HSE06_eV": 0.22}, {"transition": "(-4/-6)", "above_valence_band_eV": {"HSE06": 5.54, "PBE0": 5.96, "r2SCAN": 4.73, "r2SCAN_in_the_large_cell": 4.76}, "below_conduction_band_in_HSE06_eV": 0.04}], "levels_of_metastable_charges_between": [{"transition": "(-1/-2)", "above_valence_band_eV": {"HSE06": 5.04, "PBE0": 5.44, "r2SCAN": 4.15, "r2SCAN_in_the_large_cell": 4.12}, "below_conduction_band_in_HSE06_eV": 0.54}, {"transition": "(-2/-3)", "above_valence_band_eV": {"HSE06": 4.99, "PBE0": 5.39, "r2SCAN": 4.12, "r2SCAN_in_the_large_cell": 4.14}, "below_conduction_band_in_HSE06_eV": 0.59}, {"transition": "(-5/-6)", "above_valence_band_eV": {"HSE06": 5.44, "PBE0": 5.86, "r2SCAN": 4.67, "r2SCAN_in_the_large_cell": 4.71}, "below_conduction_band_in_HSE06_eV": 0.14}]}}, "states": [{"method": "HSE06", "charge": 2, "stable_for_fermi_levels_eV": [0.0, 0.48], "net_spin_μB": 1, "structure": "One W lies on a 7-fold site of Hf, with 7 O at 1.78 to 2.26 Å. One La lies on a 7-fold site of Hf, with 8 O at 2.27 to 2.93 Å. Those two atoms are 3.85 Å apart. Its largest moments, in μB, are 0.52 on O and 0.40 on O.", "energy_eV": {"HSE06": 14806.402}, "of_which_Kumagai_Oba_correction_eV": 0.112, "nearest_atoms": ["W 1.41 1.31 -0.02", "La -1.41 -1.31 0.02", "O 0.63 -0.12 -0.76", "O 2.30 2.55 -1.22", "O 1.84 0.32 1.59", "O 0.13 2.22 1.13", "O 3.10 0.37 -0.64", "O 2.63 2.61 1.21", "O -0.19 2.26 -1.30", "O -2.79 -2.55 1.34", "O -2.21 0.70 -0.80", "O -0.67 -0.37 2.06", "O -0.12 -2.80 -1.34", "O -2.98 -2.53 -1.35", "O 0.00 -2.80 1.32", "O -3.32 0.16 1.70", "O -2.84 2.63 -1.26"], "next_state_found": {"method": "HSE06", "higher_by_eV": {"HSE06": 0.13}, "net_spin_μB": 1, "structure": "One W lies on a 7-fold site of Hf, with 7 O at 1.78 to 2.26 Å. One La lies on a 7-fold site of Hf, with 8 O at 2.21 to 2.93 Å. Those two atoms are 3.85 Å apart. Its largest moments, in μB, are 0.80 on O."}}, {"method": "HSE06", "charge": 1, "stable_for_fermi_levels_eV": [0.48, 3.24], "net_spin_μB": 0, "structure": "One W lies on a 7-fold site of Hf, with 7 O at 1.78 to 2.25 Å. One La lies on a 7-fold site of Hf, with 8 O at 2.21 to 2.94 Å. Those two atoms are 3.86 Å apart.", "energy_eV": {"HSE06": 14806.878}, "of_which_Kumagai_Oba_correction_eV": -0.006, "nearest_atoms": ["W 1.40 1.33 -0.03", "La -1.40 -1.33 0.03", "O 0.64 -0.11 -0.77", "O 2.28 2.56 -1.23", "O 0.13 2.23 1.13", "O 1.85 0.33 1.59", "O 3.11 0.39 -0.64", "O 2.63 2.62 1.20", "O -2.27 0.48 -0.91", "O -0.22 2.27 -1.28", "O -2.79 -2.56 1.35", "O -0.66 -0.36 2.07", "O -0.11 -2.81 -1.36", "O -2.99 -2.54 -1.35", "O 0.04 -2.82 1.34", "O -3.31 0.18 1.67"], "next_state_found": {"method": "HSE06", "higher_by_eV": {"HSE06": 0.05}, "net_spin_μB": 0, "structure": "One La lies on a 7-fold site of Hf, with 8 O at 2.22 to 2.97 Å. One W lies on a 7-fold site of Hf, with 7 O at 1.84 to 2.17 Å. Those two atoms are 3.63 Å apart."}}, {"method": "HSE06", "charge": 0, "stable_for_fermi_levels_eV": [3.24, 3.7], "net_spin_μB": 1, "structure": "One W lies on a 7-fold site of Hf, with 7 O at 1.87 to 2.29 Å. One La lies on a 7-fold site of Hf, with 8 O at 2.22 to 2.95 Å. Those two atoms are 3.81 Å apart. Its largest moments, in μB, are 0.73 on W.", "energy_eV": {"HSE06": 14810.121}, "of_which_Kumagai_Oba_correction_eV": 0, "nearest_atoms": ["W 1.39 1.30 -0.02", "La -1.39 -1.30 0.02", "O 0.57 -0.14 -0.89", "O 1.82 0.35 1.63", "O 2.32 2.57 -1.26", "O 3.08 0.35 -0.69", "O 0.01 2.23 1.20", "O 2.58 2.67 1.22", "O -2.31 0.49 -0.92", "O -0.24 2.29 -1.28", "O -2.80 -2.54 1.35", "O -0.70 -0.37 2.09", "O -0.13 -2.82 -1.35", "O -3.01 -2.52 -1.35", "O 0.02 -2.82 1.34", "O -3.32 0.21 1.67"], "next_state_found": {"method": "HSE06", "higher_by_eV": {"HSE06": 0.08}, "net_spin_μB": 1, "structure": "One La lies on a 7-fold site of Hf, with 8 O at 2.24 to 3.02 Å. One W lies on a 7-fold site of Hf, with 7 O at 1.96 to 2.19 Å. Those two atoms are 3.63 Å apart. Its largest moments, in μB, are 0.74 on W."}}, {"method": "HSE06", "charge": -1, "stable_for_fermi_levels_eV": [3.7, 4.78], "net_spin_μB": 2, "structure": "One La lies on a 7-fold site of Hf, with 8 O at 2.23 to 2.92 Å. One W lies on a 7-fold site of Hf, with 7 O at 2.02 to 2.19 Å. Those two atoms are 3.68 Å apart. Its largest moments, in μB, are 1.48 on W.", "energy_eV": {"HSE06": 14813.819}, "of_which_Kumagai_Oba_correction_eV": 0.129, "nearest_atoms": ["La 1.26 1.34 0.03", "W -1.26 -1.34 -0.03", "O 0.30 -0.43 -0.94", "O -2.18 0.37 -0.73", "O -0.67 -0.19 1.60", "O -2.67 -2.22 1.27", "O -0.25 -2.73 -1.27", "O -0.07 -2.62 1.23", "O -2.83 -2.24 -1.25", "O -0.15 2.57 1.37", "O 3.21 0.33 -0.86", "O 1.94 0.41 2.10", "O 2.52 2.90 -1.34", "O -0.35 2.56 -1.34", "O 2.68 2.86 1.35"]}, {"method": "HSE06", "charge": -2, "stable_for_fermi_levels_eV": [4.78, 5.02], "net_spin_μB": 3, "structure": "One La lies on a 7-fold site of Hf, with 8 O at 2.23 to 3.00 Å. One W lies 0.35 Å from a 7-fold site of Hf, with 6 O at 2.07 to 2.19 Å. Those two atoms are 3.43 Å apart. Its largest moments, in μB, are 2.15 on W, 0.11 on O, 0.11 on O and 0.10 on O.", "energy_eV": {"HSE06": 14818.602}, "of_which_Kumagai_Oba_correction_eV": 0.414, "nearest_atoms": ["La 1.14 1.28 -0.11", "W -1.14 -1.28 0.11", "O -0.87 -2.17 1.95", "O -0.20 0.11 1.34", "O 0.43 -2.22 -0.89", "O -2.23 -2.80 -0.86", "O -0.49 0.03 -1.48", "O -2.75 -0.17 1.10", "O 0.30 3.14 -0.98", "O 3.12 2.32 -0.95", "O 1.86 2.26 1.96", "O 2.42 -0.26 -1.47", "O 2.60 -0.20 1.23", "O -3.15 0.05 -1.53"], "next_state_found": {"method": "HSE06", "higher_by_eV": {"HSE06": 0.06}, "net_spin_μB": 3, "structure": "One La lies on a 7-fold site of Hf, with 8 O at 2.25 to 2.94 Å. One W lies on a 7-fold site of Hf, with 6 O at 2.07 to 2.26 Å. Those two atoms are 3.62 Å apart. Its largest moments, in μB, are 2.22 on W, 0.10 on O and 0.10 on O."}}, {"method": "HSE06", "charge": -3, "stable_for_fermi_levels_eV": null, "net_spin_μB": 2, "structure": "One La lies on a 7-fold site of Hf, with 8 O at 2.24 to 3.01 Å. One W lies 0.64 Å from a 7-fold site of Hf, with 5 O at 1.97 to 2.23 Å. Those two atoms are 3.41 Å apart. Of the host's other atoms, these have drawn together: O–Hf from 3.45 to 2.83 Å and Hf–O from 3.45 to 2.80 Å. Its largest moments, in μB, are 1.54 on W and 0.11 on O.", "energy_eV": {"HSE06": 14823.642}, "of_which_Kumagai_Oba_correction_eV": 0.797}, {"method": "HSE06", "charge": -4, "stable_for_fermi_levels_eV": [5.02, 5.3], "net_spin_μB": 1, "structure": "One La lies on a 7-fold site of Hf, with 8 O at 2.24 to 3.01 Å. One W lies 0.72 Å from a 7-fold site of Hf, with 5 O at 1.98 to 2.29 Å. Those two atoms are 3.51 Å apart. Of the host's other atoms, these have drawn together: O–Hf from 3.45 to 2.86 Å and O–Hf from 3.45 to 2.62 Å. Its largest moments, in μB, are 0.80 on W.", "energy_eV": {"HSE06": 14828.645}, "of_which_Kumagai_Oba_correction_eV": 1.276, "nearest_atoms": ["La -1.42 -1.01 -0.18", "W 1.42 1.01 0.18", "O 0.41 0.08 -1.25", "O 2.88 0.50 -1.18", "O 1.48 0.83 2.26", "O 2.37 2.81 0.96", "O -2.46 0.72 -1.15", "O -0.27 2.34 0.96", "O -2.94 -2.29 1.09", "O -0.30 -2.62 -1.59", "O -1.02 -0.30 2.10", "O -0.17 -2.67 1.08", "O -3.12 -2.27 -1.59", "O 2.38 3.02 -1.66", "Zr 3.44 1.49 2.30"], "next_state_found": {"method": "HSE06", "higher_by_eV": {"HSE06": 0.24}, "net_spin_μB": 1, "structure": "One La lies on a 7-fold site of Hf, with 8 O at 2.23 to 3.04 Å. One W lies 0.70 Å from a 7-fold site of Hf, with 6 O at 2.07 to 2.48 Å, 1 Hf at 2.91 Å and 1 Zr at 2.92 Å. Those two atoms are 3.47 Å apart. Of the host's other atoms, these have drawn together: O–Hf from 3.45 to 2.84 Å and Zr–O from 3.23 to 2.61 Å. Its largest moments, in μB, are 0.85 on W."}}, {"method": "HSE06", "charge": -5, "stable_for_fermi_levels_eV": [5.3, 5.58], "net_spin_μB": 0, "structure": "One La lies on a 7-fold site of Hf, with 8 O at 2.24 to 3.00 Å. One W lies 0.80 Å from a 7-fold site of Hf, with 5 O at 1.99 to 2.41 Å, 1 Hf at 2.88 Å and 1 Zr at 2.93 Å. Those two atoms are 3.43 Å apart. Of the host's other atoms, these have drawn together: O–Hf from 3.45 to 2.70 Å and Hf–O from 3.45 to 2.63 Å.", "energy_eV": {"HSE06": 14833.943}, "of_which_Kumagai_Oba_correction_eV": 1.892, "nearest_atoms": ["La -1.41 -0.95 -0.18", "W 1.41 0.95 0.18", "O 0.40 0.10 -1.31", "O 1.44 0.86 2.22", "O 2.82 0.49 -1.30", "O -2.50 0.72 -1.19", "O 2.30 2.87 0.94", "O -2.98 -2.27 1.05", "O -0.39 2.35 0.95", "O -0.22 -2.67 1.06", "O -0.33 -2.59 -1.62", "O -1.11 -0.34 2.19", "O -3.14 -2.25 -1.62", "Hf 3.56 -0.94 -0.08", "Zr 3.40 1.51 2.26", "O 2.34 3.03 -1.70"], "next_state_found": {"method": "HSE06", "higher_by_eV": {"HSE06": 0.27}, "net_spin_μB": 0, "structure": "One La lies on a 7-fold site of Hf, with 8 O at 2.24 to 3.04 Å. One W lies 0.73 Å from a 7-fold site of Hf, with 6 O at 2.05 to 2.49 Å and 1 Hf at 2.87 Å. Those two atoms are 3.62 Å apart. Of the host's other atoms, these have drawn together: O–Zr from 3.23 to 2.58 Å and O–Hf from 3.45 to 2.81 Å. Of the host's other atoms, these have drawn apart: Hf–O from 2.25 to 2.92 Å."}}, {"method": "HSE06", "charge": -6, "stable_for_fermi_levels_eV": null, "net_spin_μB": 1, "structure": "One La lies 0.39 Å from a 7-fold site of Hf, with 8 O at 2.25 to 2.87 Å. One W lies 0.80 Å from a 7-fold site of Hf, with 5 O at 1.99 to 2.34 Å, 1 Hf at 2.93 Å and 1 Zr at 2.94 Å. Those two atoms are 3.38 Å apart. Of the host's other atoms, these have drawn together: O–Hf from 3.45 to 2.45 Å and Hf–O from 3.45 to 2.58 Å. Its largest moments, in μB, are 0.53 on Zr and 0.10 on La.", "energy_eV": {"HSE06": 14839.665}, "of_which_Kumagai_Oba_correction_eV": 2.588}, {"method": "HSE06", "charge": -7, "stable_for_fermi_levels_eV": null, "net_spin_μB": 0, "structure": "One La lies on a 7-fold site of Hf, with 8 O at 2.25 to 2.97 Å. One W lies 0.73 Å from a 7-fold site of Hf, with 6 O at 2.06 to 2.60 Å and 1 Hf at 2.92 Å. Those two atoms are 3.70 Å apart. Of the host's other atoms, these have drawn together: O–Hf from 3.45 to 2.80 Å, O–Hf from 3.45 to 2.72 Å and Zr–O from 3.23 to 2.50 Å. Of the host's other atoms, these have drawn apart: Hf–O from 2.25 to 3.16 Å.", "energy_eV": {"HSE06": 14845.48}, "of_which_Kumagai_Oba_correction_eV": 3.134}, {"method": "HSE06", "charge": -8, "stable_for_fermi_levels_eV": null, "net_spin_μB": 1, "structure": "One W lies 0.97 Å from a 7-fold site of Hf, with 4 O at 2.03 to 2.56 Å, 1 Hf at 2.77 Å and 1 Zr at 2.82 Å. One La lies 0.36 Å from a 7-fold site of Hf, with 8 O at 2.27 to 2.89 Å. Those two atoms are 3.16 Å apart. Of the host's other atoms, these have drawn together: Zr–O from 3.23 to 2.21 Å, O–Zr from 3.23 to 2.27 Å, O–Hf from 3.45 to 2.46 Å and O–Hf from 3.45 to 2.69 Å. Of the host's other atoms, these have drawn apart: Zr–O from 2.15 to 2.84 Å. Its largest moments, in μB, are 0.51 on Zr and 0.11 on La.", "energy_eV": {"HSE06": 14851.482}, "of_which_Kumagai_Oba_correction_eV": 4.372}], "search": {"charges_tried": [-8, -7, -6, -5, -4, -3, -2, -1, 0, 1, 2, 3], "r2SCAN_relaxations_in_the_small_cell": 623, "r2SCAN_relaxations_in_the_main_cell": 88, "HSE06_relaxations": 47}, "host_crystal": {"lattice": "relaxed in r²SCAN", "primitive_cell_Å": ["0.0000 5.0513 0.0000", "-0.0078 0.0000 5.0786", "5.2656 0.0000 -0.0080"], "atoms_Å": ["Hf 0.1747 1.1744 0.0010", "Zr 5.1052 3.8692 2.5347", "Zr 2.4724 1.1821 2.5387", "Hf 2.8075 3.8769 -0.0031", "O 0.6838 2.1651 1.8207", "O 4.5383 2.8609 4.3656", "O 1.9054 2.1904 4.3696", "O 3.3166 2.8862 1.8166", "O 1.2180 4.8622 3.8199", "O 4.0558 0.1906 1.2611", "O 1.4230 4.8608 1.2651", "O 3.8508 0.1891 3.8159"], "static_permittivity_in_r2SCAN_xx_yy_zz": [20.5, 25.8, 24.5], "supercells": {"small": {"atoms": 96, "nearest_image_Å": 10.5}, "main": {"atoms": 144, "nearest_image_Å": 12.5, "matrix": [[-2, 1, -1], [1, -2, -1], [-1, -2, 1]], "k_point": [0.188, 0.187, -0.25]}, "large": {"atoms": 312, "nearest_image_Å": 16}}}, "notes_on_the_results": {"notes_with_values_in_HSE06_unless_they_name_another_method": ["La_Hf–W_Hf(-4) has more electrons than such parts usually hold, near the conduction band, so some may be the host's own.", "La_Hf–W_Hf(-5) has more electrons than such parts usually hold, near the conduction band, so some may be the host's own.", "La_Hf–W_Hf(-5) fits a point charge poorly, so its correction may be off by 0.2 eV, by a rough estimate.", "La_Hf–W_Hf(+3) has a state in which atoms of the host have joined or left their sites to take the further holes, which isn't counted. It would lie under the less positive charges for a Fermi level below 0.61 eV.", "La_Hf(+2) has another spin within 0.1 eV, so its spin is undecided.", "As the cell gives it, La_Hf would also take the charge -3 and -5 within 0.5 eV of the conduction band. That isn't counted, as those electrons may be the host's own, and so may those of any level as near to that band.", "La_Hf(+1) has a state in which atoms of the host have joined or left their sites to take the further holes, which isn't counted. It would lie under the less positive charges for a Fermi level below 0.93 eV. The state that is given lies 0.53 eV above it.", "La_Hf(+2) has a state in which atoms of the host have joined or left their sites to take the further holes, which isn't counted. It would lie under the less positive charges for a Fermi level below 0.77 eV. The state that is given lies 0.60 eV above it.", "W_Hf(-3) has more electrons than such parts usually hold, near the conduction band, so some may be the host's own.", "W_Hf(-4) has more electrons than such parts usually hold, near the conduction band, so some may be the host's own.", "W_Hf(-6) has more electrons than such parts usually hold, near the conduction band, so some may be the host's own.", "W_Hf(-6) has a charge correction of 2.5 eV, so its energy is less sure.", "W_Hf(-6) fits a point charge poorly, so its correction may be off by 0.2 eV, by a rough estimate.", "W_Hf(-6) has a state in which atoms of the host have left their sites, which isn't counted, whether the host or a guest holds the further electrons. It would lie under the more positive charges for a Fermi level above 5.34 eV. The state that is given lies 0.41 eV above it.", "In HSE06 the host traps a hole by itself, 0.34 eV from the band's edge, so a further one that a defect holds no more than 0.05 eV deeper isn't counted."]}, "run_times": ["search of many r²SCAN relaxations, four at a time, in the small cell, 15 runs (96 atoms): 1,292 to 3,818 s each on 16 vCPUs (AMD EPYC).", "r²SCAN relaxation, in the main cell, 89 runs: 75 to 466 s each on 8 vCPUs (AMD EPYC, Intel Xeon).", "HSE06 band edges, in the primitive cell (12 atoms): 27 s on 32 vCPUs (AMD EPYC).", "r²SCAN band edges, in the primitive cell, 2 runs (12 atoms): 9 to 48 s each on 32 vCPUs (AMD EPYC).", "HSE06 relaxation, in the main cell, 48 runs: 7 to 32 s each on one H100.", "r²SCAN relaxation, in the large cell: 78 s on 32 vCPUs (AMD EPYC).", "r²SCAN relaxation, in the large cell, 9 runs: 7 to 28 s each on one H100.", "PBE0 relaxation, in the main cell, 10 runs: 7 to 17 s each on one H100.", "PBE0 band edges, in the primitive cell (12 atoms): 24 s on 32 vCPUs (AMD EPYC)."]}